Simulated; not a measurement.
{"formula": "C9H8N2", "space_group": "Pc", "property": "spin–orbit splittings at the band edges", "method": {"name": "r²SCAN with spin–orbit coupling", "program": "dft", "known_error": "In our tests on 11 semiconductors with no atom heavier than tellurium, r²SCAN's split-off energies were typically 5% under the measured ones (in Carrier and Wei, arXiv:cond-mat/0403409), while its gaps are usually too narrow, and its spin splittings have had only one test against measurement (Sakano et al., arXiv:1205.3005)."}, "notes": ["The bands, and so the gap, were made self-consistent with spin–orbit coupling, with no atom moved.", "Coordinates of k are in the reciprocal axes of the conventional cell.", "The remaining notes are on the crystal's structure and ground state.", "In a crystal of molecules, the gap in r²SCAN+rVV10 was typically 35 to 45% narrower than by G₀W₀ in our tests."], "structure": {"cell": {"a": 9.399, "b": 12.28, "c": 6.699, "beta": 101.08}, "sites": [["C", "2a", 0, 0.0163, 0], ["C", "2a", 0.0543, 0.1761, 0.9044], ["C", "2a", 0.0958, 0.3469, 0.7247], ["C", "2a", 0.1466, 0.2666, 0.8695], ["C", "2a", 0.1861, 0.4304, 0.6858], ["C", "2a", 0.2897, 0.2736, 0.9768], ["C", "2a", 0.3293, 0.4351, 0.7899], ["C", "2a", 0.3804, 0.3565, 0.9357], ["C", "2a", 0.408, 0.1169, 0.4661], ["C", "2a", 0.5017, 0.0446, 0.9464], ["C", "2a", 0.5473, 0.1267, 0.4301], ["C", "2a", 0.5898, 0.3263, 0.4664], ["C", "2a", 0.628, 0.2244, 0.3989], ["C", "2a", 0.6679, 0.4188, 0.4358], ["C", "2a", 0.7461, 0.2183, 0.2992], ["C", "2a", 0.7858, 0.4118, 0.3384], ["C", "2a", 0.8241, 0.3111, 0.2693], ["C", "2a", 0.9055, 0.1654, 0.8521], ["H", "2a", 0.0059, 0.0653, 0.5612], ["H", "2a", -0.0143, 0.3422, 0.6391], ["H", "2a", 0.1458, 0.4916, 0.5721], ["H", "2a", 0.2839, 0.0278, 0.9953], ["H", "2a", 0.3287, 0.2138, 0.0937], ["H", "2a", 0.3273, 0.1769, 0.4825], ["H", "2a", 0.3994, 0.5001, 0.7579], ["H", "2a", 0.4912, 0.3596, 0.02], ["H", "2a", 0.5108, 0.1322, 0.9472], ["H", "2a", 0.4994, 0.333, 0.5449], ["H", "2a", 0.6379, 0.4968, 0.4907], ["H", "2a", 0.7756, 0.1402, 0.2436], ["H", "2a", 0.7701, 0.0288, 0.905], ["H", "2a", 0.8221, 0.2205, 0.7796], ["H", "2a", 0.8474, 0.4841, 0.3171], ["H", "2a", 0.9155, 0.3043, 0.1929], ["N", "2a", 0.1116, 0.0814, 0.9979], ["N", "2a", 0.3815, 0.0079, 0.4752], ["N", "2a", 0.604, 0.0238, 0.418], ["N", "2a", 0.8737, 0.0638, 0.914]], "relaxed_in": "r²SCAN+rVV10", "starting_structure": "a measured one from the Crystallography Open Database"}, "values": {"r²SCAN_gap_without_the_coupling_eV": 3.37, "r²SCAN_gap_with_the_coupling_eV": 3.37, "valence_top_at": "zone-boundary point k = (0, 0.5, 0)", "conduction_bottom_at": "zone-boundary point k = (0, 0.5, 0)", "valence_spin_splitting_meV": 0, "valence_spin_splitting_coefficient_α_eV_Å": "under 0.05", "conduction_spin_splitting_meV": 0, "conduction_spin_splitting_coefficient_α_eV_Å": "under 0.05"}, "ground_state": {"method": "r²SCAN+rVV10", "program": "dft", "energy_above_hull_meV_per_atom": 171, "magnetic_order": "none"}, "notes_on_the_results": {"notes": ["Without the coupling, neither edge is a threefold level that lies clear of the other bands, so no split-off energy is given.", "Spins at the valence edge: the band's two branches lie within 1 meV of each other. Near the zone-boundary point k = (0, 0.5, 0) they have no splitting that is linear in k, or one with a coefficient under 0.05 eV Å.", "Spins at the conduction edge: the band's two branches lie within 1 meV of each other. Near the zone-boundary point k = (0, 0.5, 0) they have no splitting that is linear in k, or one with a coefficient under 0.05 eV Å.", "The remaining notes are on the crystal's structure and ground state.", "Its volume ends 6% smaller than in the measured structure from which it began. The calculation leaves out thermal and zero-point expansion."]}, "run_times": {"this_property": ["r²SCAN single point, 2 runs (76 atoms): 18 s (12 k-points) and 22 s (48 k-points) on 16 vCPUs (Intel Xeon).", "r²SCAN single point with band energies, 2 runs (76 atoms, 12 k-points): 33 s (bands at 17 k-points) and 52 s (bands at 48 k-points) on 16 vCPUs (Intel Xeon).", "r²SCAN+SOC single point with band energies (76 atoms, 12 k-points, with a search for the band edges over many further k-points): 1.8 min on 16 vCPUs (AMD EPYC).", "Together these used 62 vCPU-minutes."]}}